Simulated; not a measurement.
{"material": "Fm-3m NdS(100) on Fm-3m TiC(100)", "family": "joints between two conductors", "design": {"substrate": "TiC", "film": "NdS", "fit": 1}, "method": "One abrupt interface between two stoichiometric slabs in vacuum, at 0 K, with the film strained to the substrate. Indices are on the axes of each space group's standard setting. Each crystal was relaxed beforehand in r²SCAN+rVV10 in VASP. The learned potential PET-MAD ranked its faces and endings, and with D3 chose the arrangement, and but for magnetic metals and some other magnets set the film's thinning and inner displacements and each slab's far face, which DFT holds as they are. r²SCAN+rVV10 in our DFT code (PAW, 480 eV, dipole correction) relaxed up to 6 Å on each side of the interface, and the same atoms of each slab alone, for up to three pairs of endings. The values are those of the pair with the highest work of separation less the cost of its two cuts, which is the potential's less what the bare slabs gain in DFT.", "check_against_measurements": {"summary": "The works were compared with published values for 30 pairs. The 6 pairs of solid elements, whose values rest on estimated surface energies, were 0.27 J/m² off (root mean square), but the 24 of a metal on a carbide, nitride or boride, mostly measured as liquid drops and then raised by 28% (the median by which the solid metals' calculated surface energies exceed their liquids' measured surface tensions), were 1.3 J/m² too high on average, and their differences hardly beat predicting none (1.15 against 1.26 J/m²). The work functions of 41 faces, nearly all of elements, were 0.31 eV off, and 0.11 eV too low on average. Works between other compounds, and the distance, are unchecked. About a fifth of the library was added after this comparison: most of its magnets, ordered alloys and semimetals, every crystal of over 24 atoms, and those with Pr, Nd or a noble gas.", "properties": {"work of separation": {"bar": "missed, with an error in a change of 1.18 J/m², against a bar of 0.45 and 1.44 for predicting no change", "least_change_taken_as_resolved": "1.45 J/m²"}, "contact potential": {"bar": "missed, with an error in a change of 0.41 eV, against a bar of 0.30 and 0.82 for predicting no change", "least_change_taken_as_resolved": "0.45 eV"}}}, "warnings": ["The 4f electrons of Nd are held in the core, as for a trivalent atom, by pslibrary's PAW files with an added f projector that was set by agreement with VASP.", "Nothing tests how far the two crystals would react in time, or whether this interface could be grown. Other faces, endings or oxygen contents can give very different values."], "substrate": {"formula": "TiC", "space_group": "Fm-3m", "lattice_lengths_A": [4.326, 4.326, 4.326], "face": "(100)", "cells_in_the_ending": 1, "outer_planes_before_relaxing": "TiC, TiC at 2.2 Å", "on_the_relaxed_bare_face": "each element's outermost atom lies at a depth of 0.0 Å for C and 0.1 Å for Ti", "bare_work_function_eV": 4.56}, "film": {"formula": "NdS", "space_group": "Fm-3m", "lattice_lengths_A": [5.735, 5.735, 5.735], "face": "(100)", "cells_in_the_ending": 1, "outer_planes_before_relaxing": "NdS, NdS at 2.9 Å", "on_the_relaxed_bare_face": "each element's outermost atom lies at a depth of 0.0 Å for S and 0.3 Å for Nd", "note": "The lattice lengths are the unstrained crystal's, and the bare levels the strained film's.", "bare_work_function_eV": 2.29}, "fit": "5 cells of NdS(100) on 9 of TiC(100), with [031] along [011], in 84.2 Å² and 158 atoms; the film is strained by +1.2% and +1.2% in the plane and −0.1% along its normal", "values": {"work_of_separation_J_per_m2": 1.31, "shortest_distance_across_A": 2.61, "contact_potential_eV": -2.28}, "standard_errors": {}, "definitions": {"work_of_separation_J_per_m2": "The energy to part the interface into two relaxed slabs, with the film still strained.", "shortest_distance_across_A": "The shortest distance between an atom of the substrate and one of the film.", "contact_potential_eV": "The film's work function less the substrate's, on the bare faces that join."}, "search": ["the learned potential PET-MAD, with D3's dispersion, relaxed 32 placings, and has a work of separation of 1.66 J/m² for this one", "TiC ends, before relaxing and in one cell of its face, in TiC, TiC at 2.2 Å", "NdS ends, before relaxing and in one cell of its face, in NdS, NdS at 2.9 Å", "the potential has no spin, and was given La in place of Nd"], "other_endings": [], "bonding": "shortest distance across 2.61 Å (Nd–C, the film's atom first); contacts within 1.17 times their covalent radii and 0.7 Å of both atoms' shortest: Nd–C 7.1 per nm² at 2.61–3.23 Å, Nd–Ti 7.1 per nm² at 2.92–3.45 Å, S–Ti 1.2 per nm² at 2.98 Å", "structure": {"cell_A": [[9.177, 0.0, 0.0], [0.0, 9.177, 0.0], [0.0, 0.0, 40.32]], "symbols": "Ti C Ti C Ti C Ti C Ti C Ti C Ti C Ti C Ti C Ti C Ti C Ti C Ti C Ti C Ti C Ti C Ti C Ti C Ti C Ti C Ti C Ti C Ti C Ti C Ti C Ti C Ti C Ti C Ti C Ti C Ti C Ti C Ti C Ti C Ti C Ti C Ti C Ti C Ti C Ti C Ti C Ti C Ti C Ti C Ti C Ti C Ti C Ti C Ti C Ti C Ti C Ti C Ti C Ti C Nd S Nd S Nd S Nd S Nd S Nd S Nd S Nd S Nd S Nd S Nd S Nd S Nd S Nd S Nd S Nd S Nd S Nd S Nd S Nd S Nd S Nd S Nd S Nd S Nd S", "substrate_atoms": 108, "positions_from_the_learned_potential_A": [[1.53, 1.53, 7.37], [9.18, 0.0, 7.27], [9.18, 0.0, 9.46], [1.53, 1.53, 9.44], [1.53, 1.53, 11.6], [9.18, 9.18, 11.6], [9.18, 0.0, 13.74], [1.53, 1.53, 13.77], [1.53, 1.55, 15.89], [0.0, 0.01, 15.91], [0.05, 9.17, 17.89], [1.57, 1.5, 18.22], [1.53, 4.59, 7.37], [9.18, 3.06, 7.27], [9.18, 3.06, 9.46], [1.53, 4.59, 9.44], [1.53, 4.59, 11.6], [9.18, 3.06, 11.6], [0.0, 3.06, 13.76], [1.53, 4.58, 13.77], [1.51, 4.58, 15.9], [0.0, 3.05, 15.99], [9.17, 3.03, 18.1], [1.52, 4.61, 18.24], [1.53, 7.65, 7.37], [9.18, 6.12, 7.27], [9.18, 6.12, 9.46], [1.53, 7.65, 9.44], [1.53, 7.65, 11.6], [9.18, 6.12, 11.6], [9.17, 6.12, 13.75], [1.53, 7.64, 13.76], [1.53, 7.64, 15.86], [9.17, 6.11, 15.92], [9.16, 6.16, 17.93], [1.52, 7.63, 18.06], [4.59, 1.53, 7.37], [3.06, 0.0, 7.27], [3.06, 0.0, 9.46], [4.59, 1.53, 9.44], [4.59, 1.53, 11.6], [3.06, 9.18, 11.6], [3.06, 0.0, 13.75], [4.59, 1.53, 13.77], [4.58, 1.52, 15.88], [3.06, 9.17, 15.93], [3.05, 9.15, 17.94], [4.55, 1.56, 18.16], [4.59, 4.59, 7.37], [3.06, 3.06, 7.27], [3.06, 3.06, 9.46], [4.59, 4.59, 9.44], [4.59, 4.59, 11.6], [3.06, 3.06, 11.6], [3.06, 3.06, 13.75], [4.59, 4.59, 13.77], [4.6, 4.6, 15.87], [3.06, 3.07, 15.94], [3.09, 3.1, 17.96], [4.63, 4.6, 18.12], [4.59, 7.65, 7.37], [3.06, 6.12, 7.27], [3.06, 6.12, 9.46], [4.59, 7.65, 9.44], [4.59, 7.65, 11.6], [3.06, 6.12, 11.6], [3.06, 6.12, 13.75], [4.59, 7.64, 13.77], [4.6, 7.64, 15.89], [3.06, 6.11, 15.93], [3.04, 6.11, 17.94], [4.57, 7.63, 18.26], [7.65, 1.53, 7.37], [6.12, 0.0, 7.27], [6.12, 0.0, 9.46], [7.65, 1.53, 9.44], [7.65, 1.53, 11.6], [6.12, 9.18, 11.6], [6.12, 0.0, 13.76], [7.65, 1.53, 13.77], [7.65, 1.53, 15.89], [6.11, 0.0, 15.97], [6.1, 0.03, 18.03], [7.63, 1.51, 18.25], [7.65, 4.59, 7.37], [6.12, 3.06, 7.27], [6.12, 3.06, 9.46], [7.65, 4.59, 9.44], [7.65, 4.59, 11.6], [6.12, 3.06, 11.6], [6.12, 3.06, 13.74], [7.65, 4.58, 13.77], [7.66, 4.57, 15.89], [6.12, 3.05, 15.89], [6.1, 3.04, 17.86], [7.64, 4.56, 18.23], [7.65, 7.65, 7.37], [6.12, 6.12, 7.27], [6.12, 6.12, 9.46], [7.65, 7.65, 9.44], [7.65, 7.65, 11.6], [6.12, 6.12, 11.6], [6.12, 6.12, 13.75], [7.64, 7.65, 13.77], [7.63, 7.66, 15.89], [6.13, 6.12, 15.95], [6.15, 6.1, 18.0], [7.67, 7.69, 18.18], [6.4, 3.43, 32.8], [5.49, 0.68, 33.05], [5.49, 0.68, 30.0], [6.4, 3.44, 29.98], [6.4, 3.43, 27.05], [5.48, 0.68, 27.05], [5.49, 0.68, 24.11], [8.23, 8.94, 24.0], [6.42, 3.49, 20.7], [5.52, 0.66, 21.25], [8.24, 8.94, 32.8], [7.32, 6.19, 33.05], [7.32, 6.19, 30.0], [8.24, 8.94, 29.98], [8.24, 8.94, 27.05], [7.32, 6.18, 27.05], [7.32, 6.18, 24.13], [0.9, 5.26, 24.02], [8.21, 8.88, 20.7], [7.29, 6.18, 21.31], [2.73, 1.6, 32.8], [1.82, 8.02, 33.05], [1.82, 8.02, 30.0], [2.73, 1.6, 29.98], [2.73, 1.6, 27.05], [1.81, 8.02, 27.05], [1.81, 8.02, 24.15], [4.56, 7.11, 24.04], [2.69, 1.56, 20.75], [1.81, 8.04, 21.34], [4.57, 7.1, 32.8], [3.65, 4.35, 33.05], [3.65, 4.35, 30.0], [4.57, 7.11, 29.98], [4.57, 7.1, 27.05], [3.65, 4.35, 27.05], [3.65, 4.34, 24.14], [6.41, 3.43, 23.98], [4.54, 7.13, 20.81], [3.66, 4.3, 21.32], [0.9, 5.27, 32.8], [9.16, 2.52, 33.05], [9.16, 2.52, 30.0], [0.9, 5.27, 29.98], [0.9, 5.27, 27.05], [9.16, 2.51, 27.05], [9.15, 2.52, 24.09], [2.73, 1.6, 24.01], [0.98, 5.25, 20.77], [9.14, 2.56, 21.18]], "relaxed_positions_A": [[1.53, 1.53, 7.37], [9.18, 0.0, 7.27], [9.18, 0.0, 9.46], [1.53, 1.53, 9.44], [1.53, 1.53, 11.6], [9.18, 9.18, 11.6], [9.18, 0.0, 13.75], [1.53, 1.53, 13.78], [1.53, 1.55, 15.9], [0.0, 0.02, 15.92], [0.04, 9.17, 17.93], [1.58, 1.5, 18.23], [1.53, 4.59, 7.37], [9.18, 3.06, 7.27], [9.18, 3.06, 9.46], [1.53, 4.59, 9.44], [1.53, 4.59, 11.6], [9.18, 3.06, 11.6], [0.0, 3.06, 13.76], [1.53, 4.59, 13.78], [1.52, 4.58, 15.9], [0.01, 3.06, 15.98], [9.16, 3.04, 18.12], [1.52, 4.63, 18.26], [1.53, 7.65, 7.37], [9.18, 6.12, 7.27], [9.18, 6.12, 9.46], [1.53, 7.65, 9.44], [1.53, 7.65, 11.6], [9.18, 6.12, 11.6], [9.17, 6.12, 13.75], [1.53, 7.65, 13.76], [1.54, 7.65, 15.88], [9.16, 6.11, 15.94], [9.16, 6.16, 17.96], [1.52, 7.64, 18.01], [4.59, 1.53, 7.37], [3.06, 0.0, 7.27], [3.06, 0.0, 9.46], [4.59, 1.53, 9.44], [4.59, 1.53, 11.6], [3.06, 9.18, 11.6], [3.06, 0.0, 13.75], [4.59, 1.53, 13.77], [4.58, 1.52, 15.89], [3.07, 9.18, 15.94], [3.05, 9.15, 17.98], [4.56, 1.57, 18.13], [4.59, 4.59, 7.37], [3.06, 3.06, 7.27], [3.06, 3.06, 9.46], [4.59, 4.59, 9.44], [4.59, 4.59, 11.6], [3.06, 3.06, 11.6], [3.06, 3.06, 13.75], [4.59, 4.59, 13.77], [4.59, 4.61, 15.89], [3.05, 3.07, 15.95], [3.09, 3.09, 18.0], [4.64, 4.58, 18.09], [4.59, 7.65, 7.37], [3.06, 6.12, 7.27], [3.06, 6.12, 9.46], [4.59, 7.65, 9.44], [4.59, 7.65, 11.6], [3.06, 6.12, 11.6], [3.06, 6.12, 13.75], [4.59, 7.65, 13.78], [4.6, 7.65, 15.89], [3.06, 6.11, 15.94], [3.04, 6.12, 17.98], [4.57, 7.62, 18.28], [7.65, 1.53, 7.37], [6.12, 0.0, 7.27], [6.12, 0.0, 9.46], [7.65, 1.53, 9.44], [7.65, 1.53, 11.6], [6.12, 9.18, 11.6], [6.12, 0.0, 13.76], [7.65, 1.53, 13.78], [7.66, 1.53, 15.89], [6.11, -0.0, 15.97], [6.1, 0.03, 18.07], [7.63, 1.52, 18.21], [7.65, 4.59, 7.37], [6.12, 3.06, 7.27], [6.12, 3.06, 9.46], [7.65, 4.59, 9.44], [7.65, 4.59, 11.6], [6.12, 3.06, 11.6], [6.12, 3.06, 13.74], [7.65, 4.59, 13.78], [7.66, 4.59, 15.9], [6.12, 3.05, 15.9], [6.11, 3.06, 17.88], [7.63, 4.56, 18.18], [7.65, 7.65, 7.37], [6.12, 6.12, 7.27], [6.12, 6.12, 9.46], [7.65, 7.65, 9.44], [7.65, 7.65, 11.6], [6.12, 6.12, 11.6], [6.12, 6.12, 13.75], [7.65, 7.65, 13.78], [7.63, 7.66, 15.9], [6.12, 6.13, 15.96], [6.14, 6.1, 18.03], [7.68, 7.7, 18.19], [6.39, 3.42, 32.48], [5.47, 0.67, 32.74], [5.47, 0.67, 29.69], [6.39, 3.43, 29.67], [6.39, 3.42, 26.74], [5.47, 0.67, 26.74], [5.47, 0.64, 23.88], [8.23, 8.93, 23.82], [6.42, 3.47, 20.75], [5.48, 0.68, 21.06], [8.22, 8.93, 32.48], [7.31, 6.18, 32.74], [7.31, 6.18, 29.69], [8.22, 8.93, 29.67], [8.22, 8.93, 26.74], [7.3, 6.17, 26.74], [7.3, 6.18, 23.88], [0.87, 5.26, 23.84], [8.14, 8.87, 20.83], [7.28, 6.15, 21.06], [2.72, 1.59, 32.48], [1.8, 8.01, 32.74], [1.8, 8.01, 29.69], [2.72, 1.59, 29.67], [2.72, 1.59, 26.74], [1.8, 8.01, 26.74], [1.81, 8.02, 23.87], [4.55, 7.08, 23.85], [2.65, 1.55, 20.82], [1.78, 8.0, 21.08], [4.55, 7.09, 32.48], [3.64, 4.34, 32.74], [3.64, 4.34, 29.69], [4.55, 7.1, 29.67], [4.55, 7.09, 26.74], [3.63, 4.34, 26.74], [3.61, 4.34, 23.88], [6.38, 3.41, 23.79], [4.52, 7.17, 20.85], [3.67, 4.31, 21.08], [0.88, 5.26, 32.48], [9.14, 2.51, 32.74], [9.14, 2.51, 29.69], [0.88, 5.26, 29.67], [0.88, 5.26, 26.74], [9.14, 2.5, 26.74], [9.16, 2.51, 23.89], [2.72, 1.58, 23.83], [0.99, 5.19, 20.84], [9.11, 2.52, 21.05]], "largest_force_eV_per_A": 0.037}, "run_times": ["structure search with the learned potential PET-MAD and D3 (158 atoms): 116 s on 16 vCPUs (Intel Xeon).", "r²SCAN+rVV10 relaxation of a slab in our DFT code, 3 runs (50 to 158 atoms): 58 to 363 s each on 16 vCPUs (AMD EPYC).", "r²SCAN+rVV10 single point of a slab in our DFT code, 3 runs (50 to 158 atoms): 61 to 547 s each on 16 vCPUs (AMD EPYC, Intel Xeon)."]}